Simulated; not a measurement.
{"material": "amorphous In₇₄Si₂₀Ga₆ oxide", "family": "amorphous oxide semiconductors", "design": {"base": "In", "second": "Si", "second_percent": 20, "third": "Ga", "third_percent": 6, "fourth": null, "fourth_percent": 0}, "nominal_atomic_percent": {"Ga": 2.31, "In": 28.46, "O": 61.54, "Si": 7.69}, "method": "One cell of this glass, which learned potentials quenched from the melt and DFT then relaxed. One cell's values scatter about the glass's. Springs kept the hot anions from pairing. So fast a quench leaves more disorder than a real glass has, and the composition may really crystallise or unmix. VASP then calculated the cells in r²SCAN+rVV10 at one k-point, without spin. A cell counts as relaxed if no force is over 0.15 eV/Å. A learned potential proposes how the ions follow a strain or a field, and directions in which it slides are pinned. That can leave one cell's modulus a fifth too high. The moduli are Voigt's averages, an upper bound. Neighbours are counted within 1.32 times the cation's usual distance to its three nearest anions, and their means are over the cations. The mean bond length averages each kind of bond's median. The formation energy is from the elements' crystals and molecules, whose runs had their own cutoff and k-meshes, with no correction. The electrons' responses are plain r²SCAN's. ε∞ is from our DFT code, by perturbation theory on a 3×3×3 mesh, with the cells as VASP had relaxed them. The ions' part of κ is VASP's, with Born charges from a finite field at one k-point. The spectrum is VASP's, of independent electrons on a 3×3×3 mesh, with the empty bands raised by HSE06's shift. Tauc's line is fitted where α is 30,000 to 200,000 per cm, and no gap is given where it ends well below the cells' lowest transitions. The index is at 633 nm, from our DFT code's ε∞, with that spectrum's dispersion.", "check_against_measurements": {"summary": "Against measurements on dense films and bulk glasses of oxides and oxynitrides, this method's mean error, and its root-mean-square error in a change, were: density 1% low and 5% (45 cases); Young's modulus 18% low and 21% (29 cases); index 1% high and 3% (34 cases); dielectric constant κ 3% low and 37% (76 cases); Tauc gap 13% low and 23% (31 cases, and 1 with no value). Over amorphous materials of all sorts, they were 1% high and 2% for 50 bond lengths, and 1% high and 13% for 53 coordination numbers. No formation energy or thermal conductivity was compared. Those cases had ε∞ from VASP's finite field at one k-point, so the index and κ with our DFT code's ε∞ haven't been compared with measurements.", "properties": {"density": {"bar": "met", "least_change_taken_as_resolved": "12%"}, "Young's modulus": {"bar": "missed, with an error in a change of 21% (23% among films), against a bar of 11% and 64% for predicting no change", "least_change_taken_as_resolved": "26%"}, "refractive index": {"bar": "missed, with an error in a change of 4.1% among films, against a bar of 3.5% and 19% for predicting no change", "least_change_taken_as_resolved": "7%"}, "dielectric constant κ": {"bar": "missed, with an error in a change of 37% (45% among films), against a bar of 15% and 90% for predicting no change", "least_change_taken_as_resolved": "57%"}, "mean bond length": {"bar": "missed, with an error in a change of 2.7% among films, against a bar of 2% and 22% for predicting no change", "least_change_taken_as_resolved": "4%"}, "mean coordination number": {"bar": "missed, with an error in a change of 13% (15% among films), against a bar of 10% and 69% for predicting no change", "least_change_taken_as_resolved": "17%"}}}, "atoms_in_the_cell": {"Ga": 2, "In": 28, "O": 61, "Si": 8}, "density_g_per_cm3": 5.994, "youngs_modulus_gpa": 111.938, "mean_coordination": 5.263, "mean_bond_length_angstrom": 2.068, "formation_energy_ev_per_atom": -2.085, "static_dielectric_constant": 14.768, "refractive_index": 2.014, "bulk_modulus_gpa": 96.739, "shear_modulus_gpa": 42.818, "electronic_dielectric_constant": 3.895, "hse06_gap_between_levels_at_gamma_ev": 2.771, "failures": [], "structure_from_the_learned_potential": {"cubic_cell_side_angstrom": 10.836, "positions_angstrom": {"Ga": [[6.131, 3.86, 10.54], [6.662, 10.764, 6.111]], "In": [[2.352, 0.522, 10.333], [4.649, 1.29, 3.872], [1.021, 1.358, 2.597], [8.525, 5.446, 6.873], [1.81, 9.18, 3.693], [9.999, 7.334, 4.201], [2.537, 3.91, 10.496], [7.66, 2.146, 3.324], [10.007, 10.54, 5.293], [5.23, 4.736, 4.89], [8.125, 0.791, 0.088], [2.685, 7.656, 9.656], [5.146, 10.198, 8.822], [8.482, 5.546, 1.419], [4.706, 5.8, 1.309], [10.119, 3.088, 0.721], [7.915, 2.338, 8.225], [7.601, 8.329, 7.634], [10.003, 3.544, 4.798], [4.357, 9.154, 1.406], [10.683, 9.786, 0.839], [10.482, 6.695, 9.458], [4.573, 2.43, 7.777], [2.441, 4.468, 6.376], [2.392, 0.451, 6.355], [7.537, 9.682, 2.983], [1.311, 6.424, 1.326], [4.541, 8.698, 5.292]], "O": [[4.712, 6.729, 5.847], [3.405, 0.601, 8.29], [3.163, 4.571, 4.382], [9.257, 7.183, 7.785], [10.089, 1.0, 1.38], [5.768, 9.298, 6.995], [5.887, 2.936, 4.164], [1.972, 3.71, 8.449], [7.133, 5.706, 5.084], [1.182, 0.196, 4.433], [0.29, 0.281, 7.091], [3.777, 8.791, 3.351], [10.402, 5.199, 0.747], [9.83, 5.551, 5.168], [6.653, 0.332, 4.347], [10.233, 4.796, 8.482], [1.293, 2.447, 0.478], [8.899, 0.467, 8.807], [0.879, 7.45, 3.046], [1.154, 8.022, 8.231], [2.678, 4.758, 1.858], [5.567, 6.076, 3.16], [6.799, 8.853, 9.5], [2.498, 8.951, 6.055], [8.864, 3.677, 2.513], [4.409, 4.672, 10.442], [0.096, 8.474, 5.698], [7.386, 0.627, 1.977], [6.551, 8.315, 4.307], [0.843, 3.442, 3.366], [4.559, 4.652, 7.067], [1.681, 5.845, 10.139], [3.265, 2.428, 6.17], [6.262, 1.083, 7.474], [5.903, 2.687, 1.15], [4.652, 0.375, 1.858], [8.514, 7.125, 10.721], [8.224, 6.901, 2.983], [3.399, 7.342, 0.901], [4.241, 7.124, 8.448], [8.349, 2.814, 10.373], [10.66, 2.255, 8.762], [3.825, 1.913, 10.635], [1.695, 6.362, 6.233], [8.295, 9.912, 6.353], [9.544, 9.374, 3.494], [3.026, 2.282, 2.951], [8.45, 3.411, 6.579], [8.658, 9.614, 0.394], [0.539, 3.435, 6.421], [0.491, 10.704, 9.727], [4.204, 10.818, 5.353], [6.648, 6.335, 7.686], [9.426, 1.59, 4.42], [6.649, 5.333, 0.627], [1.714, 10.374, 1.661], [0.547, 8.009, 0.09], [6.155, 3.284, 8.834], [3.632, 9.577, 10.246], [6.022, 0.548, 10.376], [6.47, 8.537, 1.283]], "Si": [[6.857, 6.768, 3.894], [7.572, 8.428, 0.035], [5.124, 1.377, 0.648], [5.041, 6.253, 7.389], [10.506, 0.636, 8.551], [1.35, 7.866, 6.618], [0.381, 3.599, 8.035], [2.439, 3.789, 3.171]]}}, "structure_relaxed_by_dft": {"cubic_cell_side_angstrom": 10.806, "positions_angstrom": {"Ga": [[6.146, 3.846, 10.502], [6.629, 10.731, 6.078]], "In": [[2.326, 0.522, 10.319], [4.634, 1.296, 3.874], [1.016, 1.36, 2.598], [8.508, 5.426, 6.855], [1.792, 9.144, 3.701], [9.971, 7.313, 4.183], [2.549, 3.891, 10.462], [7.632, 2.147, 3.301], [9.981, 10.528, 5.264], [5.22, 4.735, 4.895], [8.107, 0.775, 0.068], [2.664, 7.648, 9.637], [5.12, 10.169, 8.794], [8.471, 5.528, 1.418], [4.704, 5.791, 1.292], [10.091, 3.074, 0.704], [7.892, 2.325, 8.183], [7.59, 8.31, 7.61], [9.969, 3.541, 4.762], [4.319, 9.135, 1.412], [10.635, 9.727, 0.914], [10.446, 6.667, 9.438], [4.55, 2.433, 7.766], [2.428, 4.449, 6.356], [2.386, 0.456, 6.339], [7.523, 9.661, 2.943], [1.319, 6.395, 1.319], [4.527, 8.666, 5.284]], "O": [[4.704, 6.702, 5.848], [3.377, 0.611, 8.271], [3.153, 4.595, 4.367], [9.251, 7.17, 7.755], [10.053, 0.998, 1.382], [5.756, 9.261, 6.978], [5.874, 2.944, 4.161], [1.963, 3.667, 8.421], [7.132, 5.709, 5.076], [1.191, 0.207, 4.432], [0.287, 0.262, 7.078], [3.755, 8.748, 3.353], [10.387, 5.179, 0.737], [9.816, 5.543, 5.158], [6.639, 0.339, 4.311], [10.19, 4.763, 8.457], [1.292, 2.431, 0.475], [8.852, 0.436, 8.781], [0.885, 7.404, 3.043], [1.128, 8.017, 8.222], [2.691, 4.742, 1.839], [5.559, 6.055, 3.15], [6.783, 8.838, 9.471], [2.502, 8.937, 6.07], [8.851, 3.68, 2.52], [4.416, 4.668, 10.386], [0.114, 8.47, 5.652], [7.35, 0.638, 1.946], [6.54, 8.309, 4.289], [0.842, 3.456, 3.349], [4.526, 4.642, 7.08], [1.677, 5.82, 10.087], [3.272, 2.423, 6.125], [6.234, 1.081, 7.447], [5.88, 2.698, 1.165], [4.63, 0.377, 1.859], [8.496, 7.093, 10.675], [8.212, 6.901, 2.964], [3.381, 7.321, 0.9], [4.237, 7.139, 8.443], [8.308, 2.821, 10.337], [10.607, 2.226, 8.742], [3.813, 1.916, 10.601], [1.686, 6.347, 6.238], [8.28, 9.879, 6.308], [9.554, 9.357, 3.425], [3.017, 2.28, 2.948], [8.427, 3.39, 6.529], [8.617, 9.567, 0.437], [0.532, 3.402, 6.391], [0.464, 10.657, 9.736], [4.211, 10.785, 5.353], [6.641, 6.308, 7.687], [9.413, 1.581, 4.38], [6.645, 5.332, 0.622], [1.722, 10.341, 1.671], [0.541, 7.981, 0.108], [6.148, 3.286, 8.785], [3.611, 9.562, 10.22], [6.003, 0.558, 10.338], [6.425, 8.487, 1.276]], "Si": [[6.845, 6.761, 3.877], [7.538, 8.387, 0.036], [5.112, 1.381, 0.653], [5.03, 6.235, 7.4], [10.467, 0.6, 8.539], [1.344, 7.857, 6.612], [0.369, 3.564, 8.008], [2.44, 3.793, 3.161]]}}, "run_times": ["r²SCAN response to a field in our DFT code, 4 runs (99 to 101 atoms): 26 to 29 s each on one H100."]}